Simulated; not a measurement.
{"formula": "InGa3Sn2", "space_group": "Cmcm", "property": "optical response and colour of a metal", "method": {"name": "r²SCAN", "program": "dft", "known_error": "In our tests on 21 metals, its reflectance near 633 nm missed the measured one by 4 percentage points in the median, but by 19 to 28 in copper, TiN and AuAl₂, and in an earlier test by 38 in VN."}, "notes": ["The spectrum is that of independent particles, without local fields or spin–orbit coupling. The free electrons' damping isn't calculated, but taken as 0.1 eV. The transitions between bands are smeared by 0.1 eV, and their lifetimes, which would smooth peaks and dips, are left out.", "A reflectance is a flat surface's at normal incidence, and the colour is that of its mirror reflection in daylight. They and ε are means over polarisations. The film is free-standing and has that mean ε, and the sunlight is AM1.5G. The sphere is far smaller than the wavelength, and a value for a range is a mean over photon energy.", "The lowest plasmon is taken as the first energy at which ε₁ rises through zero with an ε₂ under 2, or under 5 if that zero is sharp. The strongest peak of energy loss can lie far higher. Over 8 eV ε₁ often grazes zero, so the plasmon can be many eV wide, and another zero could have counted. Its energy hasn't been tested against measurement.", "The remaining notes are on the crystal's structure and ground state.", "r²SCAN puts grey tin, the reference for Sn, about 0.1 eV per atom too far below white tin, the metal (against the real difference in Mehl et al., arXiv:2010.07168). So a metal's formation energy can be about 0.1 eV too high for each Sn atom, as our fit to measured intermetallics also finds, with a wide scatter. That changes its energy above the hull only where elemental Sn is a competing phase."], "structure": {"cell": {"a": 13.107, "b": 7.616, "c": 5.725}, "sites": [["In", "4c", 0, 0.3342, 0.25], ["Ga", "4a", 0, 0, 0], ["Ga", "8e", 0.3319, 0, 0], ["Sn", "8g", 0.1659, 0.8324, 0.25]], "relaxed_in": "r²SCAN", "starting_structure": "a calculated one from the Alexandria database"}, "values": {"unscreened_plasma_energy_of_free_electrons_eV": 8.11, "least_unscreened_plasma_energy_over_polarisations_eV": 6.72, "polarisation_of_plasmon_and_onset": "along c", "lowest_plasmon_eV": 12.92, "interband_onset_eV": null, "reflectance_percent": {"450 nm": 81, "550 nm": 80, "633 nm": 79, "650 nm": 80}, "permittivity_at_633_nm": {"ε1": -25, "ε2": 21}, "interband_ε2": {"0.5 eV": 116, "0.75 eV": 79, "1 eV": 65, "1.25 eV": 38, "1.5 eV": 26, "2 eV": 21, "3 eV": 9.4, "5 eV": 3.1}, "plasmonic_quality_−ε1/ε2_at_633_nm": 1.2, "colour_CIELAB": {"L*": 92, "a*": -1, "b*": -1, "C*": 1}, "sunlight_absorbed_by_an_opaque_piece_percent": 16, "daylight_through_a_10_nm_film_percent": 14, "width_of_hyperbolic_range_eV": 0.0, "absorption_of_a_small_sphere_in_water_um2_per_um3": {"400 to 700 nm": 7.0, "700 to 1350 nm": 1.4}, "mean_interband_ε2_from_800_to_2500_nm": 61}, "ground_state": {"method": "r²SCAN", "program": "dft", "energy_above_hull_meV_per_atom": 105, "magnetic_order": "none"}, "notes_on_the_results": {"notes": ["The free electrons' plasma energy is 8.11 eV (6.7 along a, 6.9 along b and 10.3 along c). The plasmon is given for light polarised along c, where the crystal conducts best. With the transitions between bands, the lowest plasmon lies at 12.92 eV, where that polarisation's ε₁ rises through zero and ε₂, with the free electrons' part, is 0.17.", "For light polarised along c, the ε₂ of the transitions between bands is already over 1 at 0.3 eV, the lowest energy that is looked at, so no onset is given. A clear window, in which it stays under 1 just above the plasmon, is looked for only where the plasmon lies under 5 eV.", "At 633 nm, by axis, ε is −20 + 25i along a, −22 + 24i along b and −35 + 14i along c. Depending on the polarisation, it reflects 74% along a, 76% along b and 88% along c, a contrast of 14 points.", "The absorption of a small sphere of it in water has no strong, clear peak between 0.5 and 5 eV, but rises to 68 μm² per μm³ by 5 eV. The sphere's plasmon needs ε₁ near −3.5 and a small ε₂."]}, "run_times": {"this_property": ["r²SCAN single point with independent-particle optics (12 atoms, 252 k-points, 63-point k-mesh for the optics, 164 bands, k·p interpolation between the k-points): 4.6 min on 4 vCPUs (Intel Xeon)."]}}